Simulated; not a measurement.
{"formula": "SrZrO3", "space_group": "Pnma", "property": "point defect", "of": {"defect": "F on O's site", "site": ["O", "4c", 0.4814, 0.25, 0.5744]}, "method": {"name": "HSE06 supercell at one k-point, with the atoms relaxed from where r²SCAN left them after a search in PBEsol, and corrected for its size", "program": "VASP 6.6.1, with our DFT code for the band gap and the permittivities, and pydefect 0.10.1 for the correction", "known_error": "Twenty donors' levels were 0.13 eV from measured ones on average, but the eight deeper than 0.1 eV were 0.3 off and the worst 1.2; those tests had no relaxation in the hybrid."}, "notes": ["Only the nearest neighbours are listed, so longer bonds may be left out. An element's sites are numbered in the order in which the structure lists them.", "The remaining notes are on the crystal's structure and ground state.", "The gap in r²SCAN is typically 20 to 30% too narrow, by our tests."], "caution": "Some of these results are doubtful; see the notes after them.", "values": {"host_band_gap_eV": 5.31, "stable_charges": [1, 0], "further_charges_may_be_stable": true, "transition_levels": [{"charges": "+1/0", "above_valence_band_eV": 5.31, "below_conduction_band_eV": 0.0, "kind": "shallow donor"}]}, "structure": {"cell": {"a": 5.839, "b": 8.209, "c": 5.794}, "sites": [["Sr", "4c", 0.0303, 0.25, 0.4933], ["Zr", "4a", 0, 0, 0], ["O", "4c", 0.4814, 0.25, 0.5744], ["O", "8d", 0.2147, 0.5393, 0.7145]], "relaxed_in": "r²SCAN", "starting_structure": "a measured one from the Crystallography Open Database"}, "ground_state": {"method": "r²SCAN", "program": "our DFT code", "energy_above_hull_meV_per_atom": 0, "magnetic_order": "none"}, "notes_on_the_results": {"notes": ["Charges from +1 to −1 were calculated, in a supercell of 80 atoms whose images lie 11.6 Å apart. There, at one mean-value k-point, away from Γ, VASP relaxed 24 defect structures with PBEsol, and then, with r²SCAN, the best at each charge that the defect held. A relaxation stops, often at its first step in the second functional, once it is predicted to gain under 4 meV more in the first or 8 meV in the second, and that gain is counted. One that runs out of steps may have up to 50 meV left. The size correction (after Kumagai and Oba) uses a static permittivity of 33 to 38 by axis. Each of two sites of O had its own search through the charges. The numbers here are for the site O1, on which the defect costs least in r²SCAN, to within 0.05 eV, at a charge of 0.", "VASP then relaxed the perfect cell and two of the defect's structures in HSE06, on the same lattice. The perfect cell's atoms moved by up to 0.01 Å, which gained 0.02 eV, and the defect's structures were given the same moves beforehand. The valence-band top is the perfect cell's highest level, moved by r²SCAN's step from its k-point to the true top, and the gap of 5.3 eV is HSE06's by our DFT code.", "With r²SCAN, VASP also ran the states that are stable or nearly so in a larger supercell, of 200 atoms whose images lie 15.4 Å apart, but at a charge of 0, a carrier that was held in the first cell didn't stay localised there. So they all keep the first cell's energies, of which that state's is less sure than usual.", "As the Fermi level rises through the gap, the defect's charge goes from +1 to 0. (+1/0) is shallow: no deeper state of its electron was found, and a hydrogen-like model with a calculated band mass of 0.7 free-electron masses binds it by under 0.01 eV. No negative state was found to be stable in the gap (but no starting structure put a second electron into the first one's distortion).", "Counting from the valence-band top, the study from r²SCAN's energies, in the same gap, has (+1/0) at 5.29 eV. That study's energy at a charge of 0 isn't plain r²SCAN's, whose self-interaction tends to spread a carrier. The trapped electron's energy is taken from its orbital, as calculated in the same structure without that carrier. Not all of that study's levels are settled.", "At a charge of +1, it has 2 Zr at 2.26 Å and 2 Sr at 2.54 to 2.73 Å, where O had 2 Zr at 2.10 Å and 2 Sr at 2.53 to 2.68 Å.", "In HSE06 some of the charge is in a band at a charge of 0, so that state is left out.", "The defect's own relaxation in HSE06 gained 0.00 eV at +1.", "At a charge of −1 the extra electrons spread widely from each of the search's usual starting structures that settled in PBEsol, whose conduction band lies too low. So four distorted starting structures were relaxed again at a k-point where that band lies 0.23 eV higher. None gave a settled structure with those electrons localised in the gap. A DX centre isn't ruled out.", "The levels on the other site are only for information, and are from r²SCAN's energies, counted from HSE06's valence-band top. On O2 it costs 0.03 eV more in mid-gap, and has (+1/0) at 5.30 eV.", "These further numbers aren't settled. A state at a charge of 0 isn't counted, since some of the charge is in a band. If it is counted, then by HSE06's own states, at +1 and 0, (+1/0) lies 0.15 eV inside the conduction band. The energy of so spread an electron depends on the cell. At its one k-point, the perfect crystal's lowest empty level lies 0.32 eV above the conduction-band bottom, and the electron gains up to 0.12 eV by exchange with itself.", "A shallow level's depth isn't the hybrid's own, since the model takes its mass and permittivity from the study in r²SCAN. HSE06 often makes so wide a gap too narrow, by a few tenths of an eV or, in the widest, by over 2 eV, so levels may lie further from one edge or both than is given, and one just inside the true gap may be missed."]}, "run_times": {"this_property": ["Our DFT code, r²SCAN single point (20 atoms, 36 k-points): 6 s on 4 vCPUs (Intel Xeon 6975P-C).", "Our DFT code, HSE06 single point with band energies (20 atoms, 24 k-points, bands at 7 k-points): 3.4 min on 16 vCPUs (Intel Xeon).", "Our DFT code, r²SCAN single point with band energies (20 atoms, 64 k-points, bands at 4 k-points): 8 s on 4 vCPUs (AMD EPYC 9R45).", "Our DFT code, r²SCAN DFPT Γ-point phonons, permittivity and Born charges with their ground state (20 atoms, 36 k-points, further k-points of its own for the field's response): 36 s on 16 vCPUs (Intel Xeon).", "pydefect, finite-size charge corrections, 30 runs: 2 to 4 s each on 4 vCPUs, summing to 74 s.", "Its runs, timed or not, include those on the perfect crystal, and the semilocal search for the defect's structures."]}}